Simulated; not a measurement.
{"defect": "interstitial O", "place": "5.6 Å into the orthorhombic Hf₀.₅Zr₀.₅O₂ from interface 2, orthorhombic Hf₀.₅Zr₀.₅O₂(100) over amorphous SiO₂", "stack": "orthorhombic Hf₀.₅Zr₀.₅O₂(100) on amorphous SiO₂", "series": ["interstitial O in a stack of orthorhombic Hf₀.₅Zr₀.₅O₂(100) on amorphous SiO₂, by its depth at interface 1, orthorhombic Hf₀.₅Zr₀.₅O₂(100) under amorphous SiO₂", "interstitial O beside site 57 in a stack of orthorhombic Hf₀.₅Zr₀.₅O₂(100) on amorphous SiO₂, and in stacks of the same bonding, by the share of Zr among Hf and Zr"], "model": "The clean cell has 261 atoms and is 11.3 × 11.3 Å in the plane. It repeats 13 Å of orthorhombic Hf₀.₅Zr₀.₅O₂ and 13 Å of amorphous SiO₂, with no vacuum. The periodic stack has 13 Å of orthorhombic Hf₀.₅Zr₀.₅O₂(100), at its own lattice, and 13 Å of amorphous SiO₂, with two abrupt interfaces and no hydrogen. The crystal's longest axis is normal to the interfaces, so it is polarised along them, and not across them. The glass was melted and quenched between the crystal's faces, with springs to keep the crystal whole, on the learned potential NEP89, and then annealed on the learned potential PET-MAD, while a restraint kept the layers from polarising along the normal. This one was chosen from 8 that r²SCAN relaxed, by their energies, gaps, built-in fields and odd coordinations. It was made with Hf, of which Zr then replaced half, in an ordered pattern. r²SCAN aged it by keeping whichever of 252 local disturbances lowered it, and relaxed its atoms and its period. It is one model of many possible local structures.", "method": "Plane-wave PAW DFT in our DFT code, with waves that fade out about a cutoff of 510 eV and end at 561, the one k-point (¼, ¼, ¼) and 0.01 eV of Gaussian smearing. The meta-GGA r²SCAN and the screened hybrid HSE06 each relaxed all the atoms, at a fixed lattice. The learned potential PET-MAD, which knows no charge, relaxed 76 starts near this site and proposed 32 forms. Rough neutral single points, and then the relaxed states' orbitals, suggested which charges could be stable with the Fermi level between about -0.3 and 5.8 eV on HSE06's scale below. No charge past ±4 was tried, nor past ±2 in a cell that differs from the clean one only by an O atom or an added H. r²SCAN relaxed the likeliest forms, and some that were built by rule, with the charge 0, −1 or −2. In each charge that it held, it also relaxed any new form among the lowest two that another learned potential found from those forms and 32 or more distortions. That search had two rounds, whose starts and forms are counted together, repeats included. The second had more and other distortions, and handed up to twice as many forms to r²SCAN. HSE06 relaxed the lowest of them and further starts, with the charge +1, 0, −1 or −2. Each charge's lowest state was then solved again, in every functional, with a free spin and a search for lower electronic states. A charge counts only if it stays at the defect. Its periodic images are removed by this study's own solution of Komsa and Pasquarello's model, with a Gaussian charge and a fitted dipole between layers of calculated permittivity, lined up at the far atoms. As a check, HSE06 relaxed each state again in a cell of twice the area, without that search. A layer's band edges are calculated apart, in the same functional on a k-mesh, and lined up by the potential at its inner atoms. They are the bulk material's, and lack a thin layer's confinement, though a monolayer's are those of the lone sheet. A crystal's have r²SCAN's shift from spin–orbit coupling, which nothing else has, and a glass's lie in the tails of its bands. No energy has vibrations or temperature.", "known_errors": "Against 10 measured levels of dangling bonds at Si and SiC under SiO₂, HSE06 was 0.58 eV off on average (28% of the gap). That failed our check, as it did no better between like cases than predicting no change. On Si its +1/0 levels were on average 0.31 eV too low (28%), and its 0/−1 levels 0.13 eV too high (12%). On SiC those of a C adatom over a second-layer C, which may not be the measured centre, were 2.01 eV too high (62%). Against 46 measured levels of main-group defects in bulk crystals, placed in the middle of such stacks' channels, HSE06 gave a value for 43, and was 0.13 eV off on average (7% of the gap). That missed our marks, but beat predicting no change between like cases. Against 24 measured levels of transition metals placed likewise, HSE06 was 0.18 eV off on average (13% of the gap). That passed our check. Against 9 measured levels in insulators, which are less surely assigned, HSE06 gave a value for 7, and was 0.54 eV off on average (8% of the insulator's calculated gap), mostly too low. That missed our marks, but beat predicting no change between like cases. Against 36 measured valence offsets at insulators, HSE06 was 0.73 eV off on average (36% of their size), mostly too low. That missed our marks, but beat predicting no change between like cases. HSE06's isotropic hyperfine couplings were a median of 22% from 9 measured ones. That missed our marks, but beat predicting no change between like cases. A 4×4 k-mesh moved r²SCAN's formation energies of seven defects by up to 0.03 eV (about 1%) in a stack on Si that is 12 Å wide, and a Si vacancy's by 0.18 eV (about 5%) in one of 11 Å. The search for forms had one round unless the method says two, and it can miss a lower one, above all in a glass. After one round, a harder search put some charge over 0.1 eV lower in r²SCAN in 18 of 70 random defects, by 0.55 eV on average (19% of those formation energies) and up to 1.3. After two, a third round did so in 8 of 50 others, by 0.47 eV on average (23% of those formation energies) and up to 1.0. A state with fewer than two unpaired electrons had our DFT code's light search for lower electronic states, and its standard one lowered none of 180 such states. In 139 defects, VASP's r²SCAN levels on the same structures differed by 0.02 eV on average (0.8% of the first layer's HSE06 gap).", "conventions": "Edges, levels and orbitals count from each functional's own valence edge of orthorhombic Hf₀.₅Zr₀.₅O₂, where that layer comes nearest to the defect. A formation energy has the Fermi level there, and exchanges atoms with O₂ molecules. Atoms keep their numbers in the clean stack. The near atoms' places count from the defect's centre, with z across the layers. Each is at its periodic image nearest that, so a bond may cross the cell's edge. An IAO charge is an atom's charge in our DFT code's intrinsic atomic orbitals. A distortion includes any shift of whole layers against each other, which so small a cell can exaggerate.", "band_edges_eV": {"HSE06": {"orthorhombic Hf₀.₅Zr₀.₅O₂": {"valence": 0.0, "conduction": 5.57}, "amorphous SiO₂": {"valence": -0.37, "conduction": 7.1}}, "HISS": {"orthorhombic Hf₀.₅Zr₀.₅O₂": {"valence": 0.0, "conduction": 6.44}, "amorphous SiO₂": {"valence": -0.39, "conduction": 8.15}}, "TASK": {"orthorhombic Hf₀.₅Zr₀.₅O₂": {"valence": 0.0, "conduction": 5.2}, "amorphous SiO₂": {"valence": -0.35, "conduction": 8.15}}, "r²SCAN": {"orthorhombic Hf₀.₅Zr₀.₅O₂": {"valence": 0.0, "conduction": 4.45}, "amorphous SiO₂": {"valence": -0.26, "conduction": 6.1}}, "G₀W₀ from HSE06, in the bulk crystal, on HSE06's scale, with no like correction to the defect's levels": {"known_error": "G₀W₀'s edges aren't shown to be better than the hybrids'. It has no vertex terms or vibrations, its gap of Si is 1.41 eV, or 26% over the 1.12 measured at room temperature, and a start from r²SCAN made seven crystals' gaps 6 to 15% narrower.", "orthorhombic Hf₀.₅Zr₀.₅O₂": {"valence": -0.77, "conduction": 5.62}}}, "lowest held charges as the Fermi level rises through the gap of orthorhombic Hf₀.₅Zr₀.₅O₂": {"HSE06": ["0", "−2"], "HISS": ["0", "−2"], "TASK": ["0", "−2"], "r²SCAN": ["0", "−2"]}, "charge_transition_levels": [{"charges": "0/−1", "eV": {"HSE06": 2.88, "HISS": 3.56, "TASK": 2.01, "r²SCAN": 1.86}, "against orthorhombic Hf₀.₅Zr₀.₅O₂": {"in the gap": ["HSE06", "HISS", "TASK", "r²SCAN"]}, "in_HSE06": {"both_charges_can_be_the_lowest": false, "mass_weighted_distortion_angstrom_root_u": 4.3, "note": "The two charges differ in their bonds, so the distortion and any relaxation energy include that rebonding, which may have a barrier.", "from the edges of orthorhombic Hf₀.₅Zr₀.₅O₂, eV": {"over_valence": 2.88, "under_conduction": 2.69}, "from the edges of amorphous SiO₂, eV": {"over_valence": 3.25, "under_conduction": 4.22}, "at the fixed atoms of charge −1": {"vertical_level_eV": 0.2, "relaxation_energy_eV": 2.68}, "eV in a cell of twice the area": 2.87}}, {"charges": "0/−2", "eV": {"HSE06": 2.32, "HISS": 2.91, "TASK": 1.56, "r²SCAN": 1.49}, "against orthorhombic Hf₀.₅Zr₀.₅O₂": {"in the gap": ["HSE06", "HISS", "TASK", "r²SCAN"]}, "in_HSE06": {"both_charges_can_be_the_lowest": true, "mass_weighted_distortion_angstrom_root_u": 7.4, "note": "The two charges differ in their bonds, so the distortion and any relaxation energy include that rebonding, which may have a barrier.", "from the edges of orthorhombic Hf₀.₅Zr₀.₅O₂, eV": {"over_valence": 2.32, "under_conduction": 3.25}, "from the edges of amorphous SiO₂, eV": {"over_valence": 2.69, "under_conduction": 4.78}, "eV in a cell of twice the area": 2.31}}, {"charges": "−1/−2", "eV": {"HSE06": 1.76, "HISS": 2.26, "TASK": 1.12, "r²SCAN": 1.12}, "against orthorhombic Hf₀.₅Zr₀.₅O₂": {"in the gap": ["HSE06", "HISS", "TASK", "r²SCAN"]}, "in_HSE06": {"both_charges_can_be_the_lowest": false, "mass_weighted_distortion_angstrom_root_u": 3.2, "from the edges of orthorhombic Hf₀.₅Zr₀.₅O₂, eV": {"over_valence": 1.76, "under_conduction": 3.81}, "from the edges of amorphous SiO₂, eV": {"over_valence": 2.13, "under_conduction": 5.34}, "at the fixed atoms of charge −1": {"vertical_level_eV": 3.62, "relaxation_energy_eV": 1.86}, "at the fixed atoms of charge −2": {"vertical_level_eV": 0.38, "relaxation_energy_eV": 1.38}, "eV in a cell of twice the area": 1.75}}], "U = E(q+1) + E(q−1) − 2E(q), in eV, by q": {"−1": {"HSE06": -1.12, "HISS": -1.3, "TASK": -0.89, "r²SCAN": -0.74}}, "charge_states": [{"charge": "0", "formation_energy_eV": {"HSE06": 1.6, "HISS": 1.6, "r²SCAN": 1.4}, "in_HSE06": {"net_spin_moment_mu_B": 0, "atoms": [{"atom": "O262", "bonds_angstrom": {"O54": 1.42, "Hf27": 2.063, "Hf18": 2.13}, "bond_angles_degrees": [75.1, 110.0, 154.3], "iao_charge": -0.39}, {"atom": "Hf18", "bonds_angstrom": {"O102": 2.028, "O99": 2.079, "O262": 2.13, "O112": 2.143, "O72": 2.145, "O62": 2.172, "O86": 2.204}, "iao_charge": 1.52, "iao_charge_in_the_clean_stack": 1.55}, {"atom": "O54", "bonds_angstrom": {"O262": 1.42, "Zr22": 2.125, "Hf27": 2.184, "Zr11": 2.516}, "bond_angles_degrees": [66.0, 105.8, 108.1, 116.4, 116.8, 139.3], "iao_charge": -0.41, "iao_charge_in_the_clean_stack": -0.8}], "new_bonds_angstrom": {"Zr11–O54": 2.52, "Hf18–O262": 2.13, "Hf27–O262": 2.06, "O54–O262": 1.42}, "broken_bonds_angstrom": {"Hf18–O54": 2.94}, "largest_move_of_a_host_atom_angstrom": {"within 5 Å": 0.77, "beyond": 0.1}, "included_correction_for_periodic_images_eV": 0.0, "near_atoms_angstrom": {"O262": [0.0, 0.0, 0.0], "O54": [0.96, 1.03, 0.18], "Hf27": [1.53, -0.87, 1.08], "Hf18": [-1.15, 0.36, -1.76], "O86": [-1.03, -1.77, -1.21], "O57": [-0.24, -2.09, 1.53], "O72": [-1.45, 2.12, -0.58], "O99": [0.77, 0.5, -2.56], "O62": [-2.77, -0.08, -0.38], "Zr23": [-2.08, -1.83, 0.66], "O81": [0.88, 0.32, 2.75], "O69": [1.8, -2.39, -0.36], "Zr22": [0.2, 2.93, 0.76], "O78": [2.99, -0.18, -0.52], "O61": [-1.2, 2.07, 2.04], "O73": [-2.35, -0.19, 2.25], "Zr11": [2.51, 1.48, -1.75], "O102": [-2.59, -0.32, -3.02], "O112": [-1.41, 1.88, -3.24]}}, "change of HSE06's formation energy in a cell of twice the area, eV": -0.02, "higher_forms_without_the_electronic_search": {"HSE06": [{"eV_higher": 0.16, "net_spin_moment_mu_B": 0, "new_bonds_angstrom": {"Zr23–O262": 2.15, "Hf27–O262": 2.08, "Hf28–O57": 2.69, "O57–O262": 1.42}, "broken_bonds_angstrom": {"Hf27–O57": 2.98}}], "r²SCAN": [{"eV_higher": 0.19, "net_spin_moment_mu_B": 0, "new_bonds_angstrom": {"Zr23–O262": 2.16, "Hf27–O262": 2.08, "Hf28–O57": 2.65, "O57–O262": 1.45}, "broken_bonds_angstrom": {"Hf27–O57": 3.0}}, {"eV_higher": 0.39, "net_spin_moment_mu_B": 0, "new_bonds_angstrom": {"Hf18–O262": 2.11, "Zr22–O262": 2.2, "Hf27–O262": 2.05, "Zr31–O54": 2.22, "O51–O54": 1.46}, "broken_bonds_angstrom": {"Hf18–O54": 4.37}}, {"eV_higher": 0.7, "net_spin_moment_mu_B": 0, "new_bonds_angstrom": {"Zr23–O262": 2.19, "Hf29–O262": 2.35, "Zr34–O127": 2.78, "Hf38–O262": 2.23, "Hf49–O250": 2.52, "O73–O262": 1.45}, "broken_bonds_angstrom": {"Zr23–O73": 3.28, "Zr34–O115": 3.18, "Hf49–O205": 2.95}}]}}, {"charge": "−1", "formation_energy_eV": {"HSE06": 4.48, "HISS": 5.16, "r²SCAN": 3.27}, "in_HSE06": {"net_spin_moment_mu_B": 1, "atoms": [{"atom": "O262", "bonds_angstrom": {"Hf27": 2.055, "Hf18": 2.095, "Zr23": 2.366}, "bond_angles_degrees": [94.1, 108.9, 135.9], "iao_charge": -0.62}, {"atom": "O54", "bonds_angstrom": {"Zr22": 2.076, "Hf27": 2.095, "Zr11": 2.293}, "bond_angles_degrees": [111.2, 113.5, 134.6], "iao_charge": -0.58, "iao_charge_in_the_clean_stack": -0.8}, {"atom": "Hf18", "bonds_angstrom": {"O102": 2.052, "O99": 2.063, "O262": 2.095, "O72": 2.143, "O62": 2.193, "O112": 2.194, "O86": 2.206}, "iao_charge": 1.52, "iao_charge_in_the_clean_stack": 1.55}], "new_bonds_angstrom": {"Zr11–O54": 2.29, "Hf18–O262": 2.09, "Zr23–O262": 2.37, "Hf27–O262": 2.06}, "broken_bonds_angstrom": {"Hf18–O54": 3.03}, "largest_move_of_a_host_atom_angstrom": {"within 5 Å": 0.97, "beyond": 0.11}, "hirshfeld_spins": {"O54": 0.47, "O262": 0.4}, "hyperfine_couplings_MHz": [{"atom": "O54", "isotope": "O-17", "isotropic": -75.1, "principal_values": [-242.7, 8.3, 9.0]}, {"atom": "O262", "isotope": "O-17", "isotropic": -88.5, "principal_values": [-230.3, -17.9, -17.3]}, {"atom": "Zr23", "isotope": "Zr-91", "isotropic": -6.2, "principal_values": [-14.1, -2.3, -2.1]}, {"atom": "O51", "isotope": "O-17", "isotropic": -4.9, "principal_values": [-13.6, -0.6, -0.5]}], "localised_orbitals": [{"eV": 0.29, "spin": "down", "filling": 1.0, "share_on_the_near_atoms": 0.7, "largest_shares": {"O262": 0.26, "O86": 0.22, "O54": 0.14, "O51": 0.09}}, {"eV": 0.29, "spin": "up", "filling": 1.0, "share_on_the_near_atoms": 0.76, "largest_shares": {"O262": 0.29, "O54": 0.22, "O86": 0.14, "O51": 0.05}}, {"eV": 3.39, "spin": "down", "filling": 0.0, "share_on_the_near_atoms": 0.88, "largest_shares": {"O54": 0.39, "O262": 0.34}}], "included_correction_for_periodic_images_eV": 0.0, "near_atoms_angstrom": {"O262": [-0.38, -0.16, 0.23], "O54": [1.17, 1.09, 0.15], "Hf27": [1.41, -0.8, 1.01], "Hf18": [-1.11, 0.32, -1.67], "O86": [-1.09, -1.86, -1.31], "O72": [-1.47, 2.12, -0.57], "O99": [0.78, 0.37, -2.49], "O57": [-0.24, -2.22, 1.53], "Zr23": [-2.03, -1.81, 0.63], "O62": [-2.86, -0.08, -0.41], "O81": [0.87, 0.35, 2.76], "Zr22": [0.24, 2.85, 0.74], "O69": [1.77, -2.36, -0.4], "O78": [3.04, -0.22, -0.53], "O61": [-1.2, 2.08, 2.06], "O73": [-2.36, -0.18, 2.27], "Zr11": [2.48, 1.43, -1.7], "O102": [-2.56, -0.31, -2.99], "O112": [-1.36, 1.87, -3.2]}}, "change of HSE06's formation energy in a cell of twice the area, eV": -0.03, "higher_forms_without_the_electronic_search": {"HSE06": [{"eV_higher": 0.06, "net_spin_moment_mu_B": 1, "new_bonds_angstrom": {"Zr23–O262": 2.07, "Hf28–O262": 2.27, "Zr32–O262": 2.07, "Hf38–O57": 2.61}}], "r²SCAN": [{"eV_higher": 0.11, "net_spin_moment_mu_B": 1, "new_bonds_angstrom": {"Zr23–O262": 2.07, "Hf28–O262": 2.25, "Zr32–O262": 2.08, "Hf38–O57": 2.6}}, {"eV_higher": 0.21, "net_spin_moment_mu_B": 1, "new_bonds_angstrom": {"Hf18–O262": 2.08, "Zr22–O262": 2.17, "Zr25–O54": 2.82, "Hf27–O262": 2.05, "Zr31–O54": 2.2, "Hf37–O51": 2.7}, "broken_bonds_angstrom": {"Hf18–O54": 4.28}}]}}, {"charge": "−2", "formation_energy_eV": {"HSE06": 6.24, "HISS": 7.42, "r²SCAN": 4.39}, "in_HSE06": {"net_spin_moment_mu_B": 0, "atoms": [{"atom": "O262", "bonds_angstrom": {"Hf27": 2.064, "Hf18": 2.086, "Zr23": 2.107}, "bond_angles_degrees": [99.1, 114.1, 123.9], "iao_charge": -0.75}, {"atom": "Hf18", "bonds_angstrom": {"O99": 2.065, "O102": 2.069, "O262": 2.086, "O72": 2.134, "O86": 2.186, "O62": 2.206, "O112": 2.252}, "iao_charge": 1.52, "iao_charge_in_the_clean_stack": 1.55}, {"atom": "O54", "bonds_angstrom": {"Zr22": 2.027, "Hf27": 2.049, "Zr11": 2.116}, "bond_angles_degrees": [114.2, 117.3, 128.4], "iao_charge": -0.73, "iao_charge_in_the_clean_stack": -0.8}], "new_bonds_angstrom": {"Zr11–O54": 2.12, "Hf18–O262": 2.09, "Zr23–O262": 2.11, "Hf27–O262": 2.06}, "broken_bonds_angstrom": {"Hf18–O54": 3.02}, "largest_move_of_a_host_atom_angstrom": {"within 5 Å": 1.04, "beyond": 0.14}, "localised_orbitals": [{"eV": 0.37, "spin": "both", "filling": 1.0, "share_on_the_near_atoms": 0.66, "largest_shares": {"O262": 0.26, "O86": 0.16, "O54": 0.13, "O51": 0.06}}, {"eV": 0.66, "spin": "both", "filling": 1.0, "share_on_the_near_atoms": 0.78, "largest_shares": {"O262": 0.31, "O54": 0.26, "O86": 0.09}}], "included_correction_for_periodic_images_eV": 0.0, "near_atoms_angstrom": {"O262": [-0.61, -0.27, 0.34], "O54": [1.25, 1.11, 0.08], "Hf27": [1.3, -0.74, 0.95], "Hf18": [-1.11, 0.28, -1.61], "O86": [-1.11, -1.9, -1.37], "O99": [0.76, 0.31, -2.49], "O72": [-1.47, 2.1, -0.56], "O57": [-0.24, -2.31, 1.53], "Zr23": [-2.01, -1.82, 0.62], "Zr22": [0.28, 2.78, 0.7], "O81": [0.85, 0.38, 2.74], "O69": [1.73, -2.34, -0.42], "O62": [-2.94, -0.08, -0.43], "O78": [3.07, -0.25, -0.52], "O61": [-1.2, 2.08, 2.06], "Zr11": [2.46, 1.4, -1.64], "O73": [-2.4, -0.17, 2.32], "O102": [-2.55, -0.32, -2.97], "O112": [-1.35, 1.86, -3.19]}}, "change of HSE06's formation energy in a cell of twice the area, eV": -0.04, "higher_forms_without_the_electronic_search": {"HSE06": [{"eV_higher": 0.1, "net_spin_moment_mu_B": 0, "new_bonds_angstrom": {"Zr11–O54": 2.79, "Zr23–O262": 2.11, "Hf27–O262": 2.03, "Hf28–O57": 2.09, "Zr32–O262": 2.63, "Hf38–O262": 2.28}, "broken_bonds_angstrom": {"Hf27–O57": 3.15}}], "r²SCAN": [{"eV_higher": 0.1, "net_spin_moment_mu_B": 0, "new_bonds_angstrom": {"Zr23–O262": 2.13, "Hf27–O262": 2.04, "Hf28–O57": 2.09, "Zr32–O262": 2.52, "Hf38–O262": 2.28}, "broken_bonds_angstrom": {"Hf27–O57": 3.17}}]}}], "charges_tried_and_not_held": {"HSE06": {"+1": "the charge or a change of bonds went elsewhere in the stack"}}, "agreement_of_the_functionals": {"formation_energies_of_one_sign": "3 of 3"}, "run_times": ["r²SCAN relaxation in our DFT code, 23 runs (261 to 262 atoms): 148 to 1,134 s each on 16 vCPUs (AMD EPYC, AMD EPYC 9755, Intel Xeon, Intel Xeon 6975P-C).", "search of the defect's forms with the learned potential PET-MAD, 2 runs (262 atoms): 275 to 352 s each on 16 vCPUs (Intel Xeon).", "r²SCAN single point with a search for lower states in our DFT code, 4 runs (261 to 262 atoms): 239 to 904 s each on 16 vCPUs (AMD EPYC, Intel Xeon).", "r²SCAN rough single points on the proposed forms in our DFT code, 7 runs (262 atoms): 135 to 561 s each on 16 vCPUs (AMD EPYC, Intel Xeon).", "relaxations with a learned potential, and not DFT, 6 runs (262 atoms): 8 to 19 s each on one shared H100.", "HSE06 relaxation in our DFT code, 5 runs (261 to 262 atoms): 552 to 1,780 s each on 16 vCPUs (AMD EPYC, Intel Xeon, Intel Xeon 6975P-C, Intel Xeon Platinum 8259CL).", "HSE06 single point with a search for lower states in our DFT code (261 atoms): 51 s on one H200.", "HSE06 relaxation in our DFT code, 4 runs (262 atoms): 685 to 3,497 s each on 32 vCPUs (AMD EPYC, Intel Xeon).", "HSE06 single point with a search for lower states in our DFT code, 6 runs (262 atoms): 53 to 91 s each on one H100.", "HISS single point with a search for lower states in our DFT code, 4 runs (261 to 262 atoms): 70 to 109 s each on one H100.", "TASK single point with a search for lower states in our DFT code, 3 runs (262 atoms): 16 to 20 s each on one H100.", "TASK single point with a search for lower states in our DFT code (261 atoms): 261 s on 16 vCPUs (AMD EPYC).", "r²SCAN relaxation in our DFT code (261 atoms): 16 s on one H100.", "HSE06 relaxation in our DFT code (522 atoms): 51 s on one H200.", "HSE06 relaxation in our DFT code, 3 runs (523 atoms): 54 to 118 s each on one H100."]}